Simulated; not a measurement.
{"formula": "RbHgRhCl6", "space_group": "P312", "property": "effective masses", "method": {"name": "r²SCAN+rVV10 without spin–orbit coupling or phonons, as the bare bands' conductivity masses, averaged over each edge's carriers at 300 K", "program": "The DFT code and BoltzTraP2 26.3.1"}, "notes": ["A carrier's mass is the harmonic mean over directions.", "The distance to the next band is the least at one k-point, among the states within 0.1 eV of the edge.", "Spin–orbit coupling on its heavy atoms can change the masses markedly.", "Coordinates of k are in the reciprocal axes of the conventional cell.", "The remaining notes are on the crystal's structure and ground state.", "In our tests on compounds of Rh, Ir, Pd, Pt or Au with oxygen or a halogen, the gap in r²SCAN+rVV10 was typically 30 to 50% narrower than HSE06's, which may itself be too wide."], "caution": "Some of these results are doubtful; see the notes after them.", "values": {"electron_mass_mₑ": 7.3, "electron_masses_by_direction_mₑ": {"in the ab plane": 8.5, "along c": 5.7}, "electron_density_of_states_mass_mₑ": 12, "effective_density_of_conduction_states_at_300_K_per_cm3": 1e+21, "conduction_bottom_at": "near k = (0.65, −0.31, 0.21)", "distance_to_the_next_conduction_band_eV": 0.02, "hole_mass_mₑ": 7.9, "hole_masses_by_direction_mₑ": {"in the ab plane": 6.6, "along c": 13}, "hole_density_of_states_mass_mₑ": 14, "effective_density_of_valence_states_at_300_K_per_cm3": 1.3e+21, "valence_top_at": "L", "distance_to_the_next_valence_band_eV": 0.01}, "structure": {"cell": {"a": 6.578, "c": 7.04}, "sites": [["Rb", "1a", 0, 0, 0], ["Hg", "1d", "1/3", "2/3", 0.5], ["Rh", "1f", "2/3", "1/3", 0.5], ["Cl", "6l", 0.3829, 0.0391, 0.6942]], "relaxed_in": "r²SCAN+rVV10", "starting_structure": "a calculated one from the Alexandria database"}, "ground_state": {"method": "r²SCAN+rVV10", "program": "dft", "energy_above_hull_meV_per_atom": 45, "magnetic_order": "none"}, "notes_on_the_results": {"on_the_method": {"known_error": "We have no test on bands as narrow as its electrons' and holes', whose masses depend strongly on the functional, and whose real carriers often hop as small polarons."}}, "run_times": {"this_property": ["r²SCAN+rVV10 single point with band energies, 2 runs (9 atoms, 4×4×4 k-mesh): 23 s (bands at 1 k-point) and 25 s (bands at 40 k-points) on 4 vCPUs (Intel Xeon).", "r²SCAN+rVV10 single point with band energies, 4 runs (9 atoms, 4×4×4 k-mesh): from 11 s (bands at 121 k-points) to 31 s (bands at 320 k-points) on 16 vCPUs (Intel Xeon), summing to 85 s.", "BoltzTraP2, band interpolation and Boltzmann transport (9 atoms, 5 bands, 358 irreducible k-points): 5 s on 4 vCPUs (AMD EPYC).", "Together these used 26 vCPU-minutes."]}}